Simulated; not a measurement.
{"formula": "Zr6CoPd", "space_group": "I4/mmm", "property": "magnetic ground state among collinear orders", "method": {"name": "r²SCAN", "program": "dft", "known_error": "On metals of V to Ni other than oxides and halides in our tests, it told rightly whether a magnet has a net moment or is an antiferromagnet in 82 of 96, made strong magnets' net moments 14% too large on average, and gave moments to 13 of 22 that have no magnetic order. Its competing phases and elements may have used any of our builds. Put on one zero, their energies agreed within 0.13 meV per atom in nine of ten, but about one magnetic run in fifty ended in another state."}, "notes": ["The moments are spins alone, and a site's is that within a sphere whose radius is about 0.4 of its atom's shortest bond.", "A label such as Zr2 counts that element's sites, in the structure's order.", "Moments that are too large can reverse the polarisation's sign, as they do in iron.", "r²SCAN puts the magnetic metals Cr, Fe and Co too low in energy beside many of their compounds, so one that has been made can seem unstable, most of all where that element is among its competing phases.", "In our tests r²SCAN made most magnetic metals' net moments too large, a few by over half. A weak moment can be several times too large, and even a large one may not be real."], "caution": "Some of these results are doubtful; see the notes after them.", "structure": {"cell": {"a": 4.612, "c": 15.321}, "sites": [["Zr", "4e", 0, 0, 0.2483], ["Zr", "8g", 0, 0.5, 0.1092], ["Co", "2a", 0, 0, 0], ["Pd", "2b", 0, 0, 0.5]], "relaxed_in": "r²SCAN", "starting_structure": "a calculated one from the Alexandria database"}, "values": {"magnetic_order": "ferromagnetic", "kind_of_order_is_decided_in_this_method": true, "net_moment_μB_per_formula_unit": 0.76, "magnetisation_T": 0.054, "site_moments_μB": {"Zr2": -0.08, "Co": 1.57, "Pd": -0.06}, "spin_polarisation_at_fermi_level_percent": -9, "list_of_orders": [{"order": "parallel spins", "energy_meV_per_magnetic_atom": 0}, {"order": "spins opposed in none of the Co–Co pairs at 4.61 Å and all at 8.33 Å", "energy_meV_per_magnetic_atom": 9.3}, {"order": "spins opposed in all of the Co–Co pairs at 4.61 Å and half at 8.33 Å", "energy_meV_per_magnetic_atom": 11.8}, {"order": "spins opposed in 1/4 of the Co–Co pairs at 4.61 Å and 1/4 at 8.33 Å", "energy_meV_per_magnetic_atom": 30}]}, "ground_state": {"method": "r²SCAN", "program": "dft", "energy_above_hull_meV_per_atom": 50}, "notes_on_the_results": {"notes": ["By their coarse meshes of k-points, the list's energies can be several meV off.", "The polarisation is averaged over about 0.1 eV, and is negative since it favours the minority spin.", "This is the lowest state found from six collinear starts. The list's distances and energies, per Co, are from rougher runs with fewer k-points, on the structure relaxed from parallel spins. With the two compared states relaxed and with the full k-points, the best other state lies 7.9 meV per Co higher. The list leaves out further states, from +66 up."]}}